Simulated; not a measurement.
{"property": "hyperfine couplings of a paramagnetic defect, as ESR and ENDOR would see them", "host": "α-Al₂O₃", "formula": "Al2O3", "defect": "Sn on a site of Al", "symbol": "Sn_Al", "charge": 0, "spin_S": "1/2", "method": "Every coupling is calculated by DFT, and not measured, in the plane-wave PAW program VASP 6.6.1 (a patched build), with the tensors as in Szász, Hornos, Marsman and Gali (Phys. Rev. B 88, 075202). Each is under its method's name: the screened hybrid HSE06; DD-PBE0, an unscreened hybrid with a share of 1/ε∞ = 0.322 of exact exchange (with ε∞ from r²SCAN in our DFT code); the meta-GGA r²SCAN; or the GGA PBEsol. With less exact exchange a trapped carrier tends to spread further. The cell has 190 sites, on r²SCAN's lattice from our DFT code, with the Γ point alone, a cutoff of 400 eV and the PAW files Al_GW, O and Sn_d_GW. The starting structure and the spin came from an earlier search over sites, shapes and spins, in r²SCAN and HSE06 in our DFT code. HSE06 relaxed it at that spin, aiming at forces under 0.05 eV/Å. Each method was then made self-consistent at that one structure and spin, from HSE06's orbitals. The contact term includes VASP's perturbative term for the core's polarisation at O, which VASP finds with a GGA's potential in every method. It leaves out the frozen core's polarisation at Al and Sn. The calculation is scalar-relativistic, with no spin–orbit coupling, and so has no g shift and no orbital term. It has no vibrations either. Nuclear spins, moments and abundances are from EasySpin's table, after Stone (IAEA INDC(NDS)-0658 and 0650).", "lab_check": "For nuclei other than transition-metal guests' own, the method passed its check against 73 measured couplings of 45 centres: HSE06's median error in a coupling's size was 7%, with 65 within 30%. DD-PBE0's was 7%, r²SCAN's 10% and PBEsol's 19%. HSE06's median error in 16 measured quadrupole couplings' sizes was 8%, and 58 of 71 centres had the point group of their source's model. Signs weren't checked, and many of the measured values were read from abstracts or from others' tables. Another 8 measured centres have no finished calculation.", "known_error": "In tests in HSE06 on a few centres, the largest coupling of the atom with the most spin changed by up to 7% in a cell twice as large (5 centres, in SiC, AlN, Si₃N₄ and HfO₂), by up to 3% with a higher cutoff and finer grids (9 centres), and by under 1% when relaxed further (10). In the first two of those tests, weaker couplings changed by up to 11% and 6%. All of those were at the Γ point. For five more centres in smaller cells of InGaZnO₄, In₂O₃ and ZnO, three of them at a mean-value point, the higher cutoff and finer grids changed none by over 4%. In narrower gaps the spin reaches further, and the errors are larger: for Se⁺ in Si, in PBEsol, 512 sites on a mesh changed the nearest Si's coupling by about 20%, and a weaker one by over a factor of two. Each PAW file was tested on a few small radicals or free ions, against all-electron X2C in PySCF in the same functional, with the coupling's operator by our own code. Each isotope below has VASP's error in a for the worst test with s-like spin, and for the worst with pure p or d spin, whose a comes from polarisation alone, where there was such a test. Those errors are percentages of the all-electron HSE06 value, and a positive one lies on the side away from zero. With p or d spin, much of r²SCAN's and PBEsol's difference from HSE06 in a is this error in the core's treatment, so b and the atoms' spins compare the functionals more fairly. The field gradients weren't tested in that way. Quadrupole couplings of B, Zn, Ga, Ge and In may be somewhat off. Searching 61 defects again, with three times the random moves, found a lower state at 7 of their 183 stable charges (4%).", "definitions": "Couplings are for H = S·A·I, with the state's whole spin S, and include the sign of the isotope's magnetic moment. The isotropic part a is the contact term. The axial part b is half of the dipolar principal value of largest size, so an axial tensor has a + 2b along its axis and a − b across it. At g = 2, 28.0 MHz splits a line by 1 mT. Vzz is the electric field gradient's principal value of largest size, and η is |Vxx − Vyy|/|Vzz|. In the methods other than HSE06, b and Vzz are from the principal values whose axes lie nearest to HSE06's. An atom's spin is the net spin, in electrons, of all the space that is nearer to it than to any other atom, so a vacancy's is shared among its neighbours. The parts by angular momentum are those within its PAW sphere, which misses much of a diffuse orbital and can take in some of a neighbour's. Places are in Å from the defect's middle. They and the axes are in the Cartesian frame of the primitive cell below. A small v is a vacancy.", "notes": ["In the search this charge was never the lowest, at any Fermi level in the gap, so it would be seen only out of equilibrium, as after light or irradiation.", "The quadrupole coupling of Al may be somewhat too small, through its PAW file."], "structure_in_HSE06": {"in_words": "One Sn lies on a 6-fold site of Al, with 6 O at 2.07 to 2.21 Å.", "atoms_as_element_x_y_z_spin": ["Sn 0.00 0.00 0.00 0.40", "O 1.97 -0.11 0.62 0.13", "O -1.08 -1.65 0.62 0.13", "O -0.89 1.76 0.62 0.13", "O 0.79 -1.29 -1.61 0.03", "O -1.51 -0.04 -1.62 0.03", "O 0.72 1.33 -1.62 0.03"]}, "spin_on_all_atoms_by_element": {"HSE06": {"Al": 0.01, "O": 0.59, "Sn": 0.4}, "DD-PBE0": {"Al": 0.01, "O": 0.58, "Sn": 0.41}, "r²SCAN": {"Al": 0.01, "O": 0.59, "Sn": 0.4}, "PBEsol": {"Al": 0.02, "O": 0.61, "Sn": 0.36}}, "isotopes": {"¹¹⁹Sn": {"I": "1/2", "γ/2π_MHz/T": -15.966, "natural_abundance_percent": 8.59, "tests_on_radicals": {"with s-like spin": {"all_electron_a_in_HSE06_MHz": -4108, "VASP's_error_percent": {"HSE06": -2, "r²SCAN": -3, "PBEsol": 4}}, "with pure p spin": {"all_electron_a_in_HSE06_MHz": -1134, "VASP's_error_percent": {"HSE06": -9, "r²SCAN": -22, "PBEsol": 8}}, "VASP's_error_in_b_in_HSE06_percent": 0}}, "¹⁷O": {"I": "5/2", "γ/2π_MHz/T": -5.774, "Q_barn": -0.0256, "natural_abundance_percent": 0.038, "tests_on_radicals": {"with s-like spin": {"all_electron_a_in_HSE06_MHz": -275, "VASP's_error_percent": {"HSE06": 3, "r²SCAN": 15, "PBEsol": 6}}, "with pure p spin": {"all_electron_a_in_HSE06_MHz": -58.8, "VASP's_error_percent": {"HSE06": 5, "r²SCAN": 69, "PBEsol": 19}}, "VASP's_error_in_b_in_HSE06_percent": 2}}, "²⁷Al": {"I": "5/2", "γ/2π_MHz/T": 11.103, "Q_barn": 0.1466, "natural_abundance_percent": 100.0, "tests_on_radicals": {"with s-like spin": {"all_electron_a_in_HSE06_MHz": 640, "VASP's_error_percent": {"HSE06": -1, "r²SCAN": -5, "PBEsol": 0}}, "with pure p spin": {"all_electron_a_in_HSE06_MHz": -118, "VASP's_error_percent": {"HSE06": 4, "r²SCAN": 11, "PBEsol": -4}}, "VASP's_error_in_b_in_HSE06_percent": 0}}}, "about_the_shells": "No symmetry was imposed on the runs. The approximate point group has those of the crystal's operations that keep the nearby atoms within 0.07 Å (0.2 Å in a flexible network, if its bonds match), and the main spins and their couplings within 15%, in HSE06 or on a mesh if one was run. Spins and tensors are averaged over it, since the supercell and its k-point often have less symmetry than the defect. Where they split like nuclei by more than that, the group found is too low. A shell is the nuclei of one element that lie about as far from the defect's middle and whose principal values match within about 5% of the largest, by symmetry or by chance. Its values are their mean, and its place, neighbours and axis are those of one of them. Only the defect's own atoms, those with the most spin and the most strongly coupled are given, and none that lies nearly as close to the defect's image in the next cell. The values are for one frozen structure, whose spin can be gathered on fewer atoms than ESR finds. A real centre that hops or tunnels between like distortions shows their average, and one on another of the host's sites may differ.", "approximate_point_group": "C3", "shells": [{"nucleus": "¹¹⁹Sn", "count": 1, "role": "the defect's own and the one with the most spin in HSE06", "place_Å": "0.00 0.00 0.00", "neighbours": "6 O at 2.07 to 2.21 Å", "spin_on_each_atom": {"HSE06": 0.403, "DD-PBE0": 0.408, "r²SCAN": 0.399, "PBEsol": 0.365}, "spin_in_its_sphere_in_HSE06": {"s": 0.497, "p": 0.017, "d": 0.002, "f": 0.014}, "isotropic_a_MHz": {"HSE06": -24621, "DD-PBE0": -24908, "r²SCAN": -26187, "PBEsol": -22972}, "axial_b_MHz": {"HSE06": -65.7, "DD-PBE0": -71.9, "r²SCAN": -66.9, "PBEsol": -43.3}, "principal_values_in_HSE06_MHz": [-24753, -24556, -24556]}, {"nucleus": "¹⁷O", "count": 3, "place_Å": "-0.89 1.76 0.62", "from_the_nearest_atom_with_the_most_spin_Å": 2.07, "neighbours": "3 Al at 1.82 to 1.93 Å and 1 Sn at 2.07 Å", "spin_on_each_atom": {"HSE06": 0.133, "DD-PBE0": 0.134, "r²SCAN": 0.134, "PBEsol": 0.132}, "spin_in_its_sphere_in_HSE06": {"s": 0.015, "p": 0.102}, "isotropic_a_MHz": {"HSE06": -137, "DD-PBE0": -141, "r²SCAN": -139, "PBEsol": -123}, "core's_part_of_a_in_HSE06_MHz": 16.2, "axial_b_MHz": {"HSE06": -21.8, "DD-PBE0": -22.1, "r²SCAN": -21.8, "PBEsol": -20.6}, "principal_values_in_HSE06_MHz": [-181, -115, -115], "axis_of_b_in_HSE06": "-0.43 0.90 0.10", "quadrupole_coupling_eQVzz/h_MHz": {"HSE06": 2.07, "DD-PBE0": 2.1, "r²SCAN": 2.0, "PBEsol": 1.91}, "η_in_HSE06": 0.56}, {"nucleus": "¹⁷O", "count": 3, "place_Å": "-1.51 -0.04 -1.62", "from_the_nearest_atom_with_the_most_spin_Å": 2.21, "neighbours": "3 Al at 1.85 to 1.97 Å and 1 Sn at 2.21 Å", "spin_on_each_atom": {"HSE06": 0.034, "DD-PBE0": 0.033, "r²SCAN": 0.033, "PBEsol": 0.038}, "spin_in_its_sphere_in_HSE06": {"s": 0.004, "p": 0.024}, "isotropic_a_MHz": {"HSE06": -31.5, "DD-PBE0": -31.1, "r²SCAN": -32.3, "PBEsol": -33.2}, "core's_part_of_a_in_HSE06_MHz": 3.85, "axial_b_MHz": {"HSE06": -5.45, "DD-PBE0": -5.37, "r²SCAN": -5.37, "PBEsol": -5.73}, "principal_values_in_HSE06_MHz": [-42.4, -26.1, -26.0], "axis_of_b_in_HSE06": "0.53 0.14 0.84", "quadrupole_coupling_eQVzz/h_MHz": {"HSE06": 2.26, "DD-PBE0": 2.27, "r²SCAN": 2.13, "PBEsol": 2.08}, "η_in_HSE06": 0.71}, {"nucleus": "¹⁷O", "count": 3, "place_Å": "0.92 1.38 2.74", "from_the_nearest_atom_with_the_most_spin_Å": 3.2, "neighbours": "4 Al at 1.86 to 2.01 Å", "spin_on_each_atom": {"HSE06": 0.013, "DD-PBE0": 0.013, "r²SCAN": 0.013, "PBEsol": 0.012}, "spin_in_its_sphere_in_HSE06": {"s": 0.001, "p": 0.003}, "isotropic_a_MHz": {"HSE06": -7.35, "DD-PBE0": -7.37, "r²SCAN": -8.11, "PBEsol": -7.61}, "core's_part_of_a_in_HSE06_MHz": 0.45, "axial_b_MHz": {"HSE06": -1.0, "DD-PBE0": -1.05, "r²SCAN": -1.19, "PBEsol": -0.89}, "principal_values_in_HSE06_MHz": [-9.35, -6.37, -6.32], "axis_of_b_in_HSE06": "0.35 0.56 0.75", "quadrupole_coupling_eQVzz/h_MHz": {"HSE06": 2.18, "DD-PBE0": 2.19, "r²SCAN": 2.09, "PBEsol": 2.02}, "η_in_HSE06": 0.41}, {"nucleus": "¹⁷O", "count": 3, "place_Å": "3.92 -1.43 0.59", "from_the_nearest_atom_with_the_most_spin_Å": 4.21, "neighbours": "4 Al at 1.82 to 2.00 Å", "spin_on_each_atom": {"HSE06": 0.006, "DD-PBE0": 0.005, "r²SCAN": 0.006, "PBEsol": 0.007}, "spin_in_its_sphere_in_HSE06": {"s": 0.001, "p": 0.004}, "isotropic_a_MHz": {"HSE06": -7.25, "DD-PBE0": -6.89, "r²SCAN": -8.12, "PBEsol": -9.19}, "core's_part_of_a_in_HSE06_MHz": 0.52, "axial_b_MHz": {"HSE06": -0.91, "DD-PBE0": -0.88, "r²SCAN": -0.98, "PBEsol": -1.03}, "principal_values_in_HSE06_MHz": [-9.07, -6.37, -6.31], "axis_of_b_in_HSE06": "0.77 -0.63 -0.14", "quadrupole_coupling_eQVzz/h_MHz": {"HSE06": -2.16, "DD-PBE0": -2.17, "r²SCAN": -2.08, "PBEsol": -2.02}, "η_in_HSE06": 0.99}, {"nucleus": "²⁷Al", "count": 3, "place_Å": "-2.38 1.39 4.11", "from_the_nearest_atom_with_the_most_spin_Å": 4.94, "neighbours": "6 O at 1.85 to 2.01 Å", "spin_on_each_atom": {"HSE06": 0.001, "DD-PBE0": 0.001, "r²SCAN": 0.001, "PBEsol": 0.001}, "isotropic_a_MHz": {"HSE06": 3.8, "DD-PBE0": 3.46, "r²SCAN": 4.18, "PBEsol": 5.54}, "axial_b_MHz": {"HSE06": 0.23, "DD-PBE0": 0.23, "r²SCAN": 0.23, "PBEsol": 0.22}, "principal_values_in_HSE06_MHz": [4.26, 3.59, 3.54], "axis_of_b_in_HSE06": "-0.48 0.33 0.81", "quadrupole_coupling_eQVzz/h_MHz": {"HSE06": 2.68, "DD-PBE0": 2.72, "r²SCAN": 2.54, "PBEsol": 2.55}, "η_in_HSE06": 0.42}, {"nucleus": "²⁷Al", "count": 3, "place_Å": "-2.39 1.38 -2.42", "from_the_nearest_atom_with_the_most_spin_Å": 3.67, "neighbours": "6 O at 1.85 to 1.97 Å", "spin_on_each_atom": {"HSE06": 0.001, "DD-PBE0": 0.001, "r²SCAN": 0.001, "PBEsol": 0.001}, "isotropic_a_MHz": {"HSE06": 3.09, "DD-PBE0": 2.66, "r²SCAN": 3.2, "PBEsol": 5.01}, "axial_b_MHz": {"HSE06": 0.29, "DD-PBE0": 0.28, "r²SCAN": 0.28, "PBEsol": 0.31}, "principal_values_in_HSE06_MHz": [3.68, 2.97, 2.63], "axis_of_b_in_HSE06": "-0.50 0.73 -0.46", "quadrupole_coupling_eQVzz/h_MHz": {"HSE06": 2.29, "DD-PBE0": 2.32, "r²SCAN": 2.16, "PBEsol": 2.17}, "η_in_HSE06": 0.51}, {"nucleus": "²⁷Al", "count": 3, "place_Å": "-2.45 1.41 1.48", "from_the_nearest_atom_with_the_most_spin_Å": 3.19, "neighbours": "6 O at 1.82 to 1.99 Å", "spin_on_each_atom": {"HSE06": 0.0, "DD-PBE0": 0.0, "r²SCAN": 0.0, "PBEsol": 0.001}, "isotropic_a_MHz": {"HSE06": -2.8, "DD-PBE0": -3.15, "r²SCAN": -2.61, "PBEsol": -1.43}, "axial_b_MHz": {"HSE06": 0.44, "DD-PBE0": 0.44, "r²SCAN": 0.41, "PBEsol": 0.43}, "principal_values_in_HSE06_MHz": [-3.62, -2.86, -1.92], "quadrupole_coupling_eQVzz/h_MHz": {"HSE06": -3.58, "DD-PBE0": -3.62, "r²SCAN": -3.44, "PBEsol": -3.44}, "η_in_HSE06": 0.89}], "agreement_between_methods": {"about": "Each is against HSE06. The overlap is 1 − Σ|s − s′|/Σ(|s| + |s′|) over all atoms, and is 1 where their spins are the same. The counts and the mean are over the shells above that have a principal value of 5 MHz or more in HSE06, and the mean is of the changes' sizes, in the principal value whose axis lies nearest to that of HSE06's largest.", "DD-PBE0": {"overlap_of_the_atoms'_spins": 0.99, "shells_with_the_same_sign_of_a": "5 of 5", "same_strongest_shell": true, "mean_change_in_the_largest_principal_value_percent": 2}, "r²SCAN": {"overlap_of_the_atoms'_spins": 0.99, "shells_with_the_same_sign_of_a": "5 of 5", "same_strongest_shell": true, "mean_change_in_the_largest_principal_value_percent": 6}, "PBEsol": {"overlap_of_the_atoms'_spins": 0.95, "shells_with_the_same_sign_of_a": "5 of 5", "same_strongest_shell": true, "mean_change_in_the_largest_principal_value_percent": 9}}, "host_crystal": {"space_group": "R-3c", "primitive_cell_Å": ["-4.7596 0.0000 0.0000", "2.3798 -4.1219 0.0000", "-2.3798 1.3740 4.3321"], "supercell_matrix": [[-2, -3, -1], [0, 2, -1], [3, 0, -1]], "nearest_image_Å": 12.7}, "run_times": ["a rough start in PBEsol or PBEsol+U, an HSE06 relaxation, and the couplings in HSE06 and then in the three other methods, in VASP (190 atoms): 4,986 s on 16 vCPUs (Intel Xeon)."]}